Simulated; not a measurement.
{"formula": "CuCrTeO6", "space_group": "P4_2nm", "property": "plasma frequency and Fermi velocity", "method": {"name": "r²SCAN+U (U = 3 eV on Cu and 1 eV on Cr)", "program": "The DFT code and BoltzTraP2 26.3.1", "known_error": "In our tests on 28 metals, its plasma frequencies missed the measured ones by 13% in the median and were mostly too high, most of all in the magnets Fe and FeSn, at 1.7 and 2.6 times the measured."}, "notes": ["BoltzTraP2 interpolated the bands from 264 irreducible k-points. The sums over the Fermi surface are at 300 K, without spin–orbit coupling. The plasma frequency is Drude's, unscreened. All electrons are taken to have one mean free path λ, which isn't calculated. Correlations that make electrons heavier are left out.", "These figures depend on the U, and this method can leave a real Mott insulator metallic.", "These are the figures of the magnetic order that is given, and can change much with that order.", "The remaining notes are on the crystal's structure and ground state.", "r²SCAN+U can choose the wrong magnetic order, or give one to a crystal that really has none."], "caution": "Some of these results are doubtful; see the notes after them.", "values": {"plasma_frequency_eV": 0.93, "rms_fermi_velocity_1e5_m_per_s": 1.26, "resistivity_times_mean_free_path_1e-16_ohm_m2": 76.0, "lowest_plasma_frequency_eV": 0.31, "highest_plasma_frequency_eV": 1.12, "resistivity_times_mean_free_path_along_best_axis_1e-16_ohm_m2": 52.9, "resistivity_times_mean_free_path_along_worst_axis_1e-16_ohm_m2": 605, "spin_polarisation_of_current_percent": 100}, "structure": {"cell": {"a": 4.531, "c": 9.045}, "sites": [["Cu", "2a", 0, 0, 0], ["Cr", "2a", 0, 0, 0.3316], ["Te", "2a", 0, 0, 0.6655], ["O", "4c", 0.1922, 0.1922, 0.501], ["O", "4c", 0.1964, 0.1964, 0.8264], ["O", "4c", 0.1995, 0.1995, 0.1681]], "relaxed_in": "r²SCAN+U (U = 3 eV on Cu and 1 eV on Cr)", "starting_structure": "a calculated one from the Alexandria database"}, "ground_state": {"method": "r²SCAN+U", "program": "dft", "energy_above_hull_meV_per_atom": 48, "magnetic_order": "ferrimagnetic"}, "notes_on_the_results": {"notes": ["The plasma frequency is 1.12 eV in the ab plane and 0.31 along c, with a root mean square of 0.93.", "The resistivity times λ is 52.9 × 10⁻¹⁶ Ω m² in the ab plane and 605 along c, with a harmonic mean of 76.0.", "The mean plasma frequency is 0.93 eV for the majority spin and 0.00 eV for the minority spin, which add in squares. In these sums the two spins have 0.22 and 0.00 states per eV and atom. With one relaxation time, the current's spin polarisation is 100%, in favour of the majority spin.", "In this method it has few carriers, whose number rests on a slight overlap of the bands, so these figures are only rough.", "The remaining notes are on the crystal's structure and ground state.", "The crystal comes out as a metal with its U, which suits insulators: a U favours moments, and an order of charges or orbitals that would open a gap can be missed."]}, "run_times": {"this_property": ["r²SCAN+U single point with band energies, 5 runs (18 atoms, 486 k-points, spin-polarised): from 49 s (bands at 50 k-points) to 90 s (bands at 320 k-points) on 16 vCPUs (AMD EPYC), summing to 5.5 min.", "BoltzTraP2, band interpolation and Boltzmann transport, 3 runs (18 atoms, 8 bands): from 3 s (50 irreducible k-points) to 3 s (264 irreducible k-points) on 4 vCPUs (Intel Xeon), summing to 9 s.", "Together these used 89 vCPU-minutes."]}}